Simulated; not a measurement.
{"material": "amorphous Si₇₇Al₁₂P₁₁ oxide", "family": "silicate glasses and oxynitrides", "design": {"base": "Si", "second": "Al", "second_percent": 12, "third": "P", "third_percent": 11, "fourth": null, "fourth_percent": 0, "nitrogen": 0}, "nominal_atomic_percent": {"Al": 4.01, "O": 66.61, "P": 3.67, "Si": 25.71}, "method": "One cell of this glass, which learned potentials quenched from the melt and DFT then relaxed. One cell's values scatter about the glass's. Springs kept the hot anions from pairing. So fast a quench leaves more disorder than a real glass has, and the composition may really crystallise or unmix. VASP then calculated the cells in r²SCAN+rVV10 at one k-point, without spin. A cell counts as relaxed if no force is over 0.15 eV/Å. A learned potential proposes how the ions follow a strain or a field, and directions in which it slides are pinned. That can leave one cell's modulus a fifth too high. The moduli are Voigt's averages, an upper bound. Neighbours are counted within 1.32 times the cation's usual distance to its three nearest anions, and their means are over the cations. The mean bond length averages each kind of bond's median. The formation energy is from the elements' crystals and molecules, whose runs had their own cutoff and k-meshes, with no correction. The electrons' responses are plain r²SCAN's. The spectrum is of independent electrons on a finer mesh, with the empty bands raised by HSE06's shift. Tauc's line is fitted where α is 30,000 to 200,000 per cm, and no gap is given where it ends well below the cells' lowest transitions. The index is at 633 nm, from ε∞ in a finite field, with that spectrum's dispersion.", "check_against_measurements": {"summary": "Against measurements on dense films and bulk glasses of oxides and oxynitrides, this method's mean error, and its root-mean-square error in a change, were: density 1% low and 5% (45 cases); Young's modulus 18% low and 21% (29 cases); index 1% high and 3% (34 cases); dielectric constant κ 3% low and 37% (76 cases); Tauc gap 13% low and 23% (31 cases, and 1 with no value). Over amorphous materials of all sorts, they were 1% high and 2% for 50 bond lengths, and 1% high and 13% for 53 coordination numbers. No formation energy or thermal conductivity was compared.", "properties": {"density": {"bar": "met", "least_change_taken_as_resolved": "12%"}, "Young's modulus": {"bar": "missed, with an error in a change of 21% (23% among films), against a bar of 11% and 64% for predicting no change", "least_change_taken_as_resolved": "26%"}, "refractive index": {"bar": "missed, with an error in a change of 4.1% among films, against a bar of 3.5% and 19% for predicting no change", "least_change_taken_as_resolved": "7%"}, "dielectric constant κ": {"bar": "missed, with an error in a change of 37% (45% among films), against a bar of 15% and 90% for predicting no change", "least_change_taken_as_resolved": "57%"}, "Tauc gap": {"bar": "missed, with an error in a change of 23%, against a bar of 9% and 39% for predicting no change", "least_change_taken_as_resolved": "26%"}, "mean bond length": {"bar": "missed, with an error in a change of 2.7% among films, against a bar of 2% and 22% for predicting no change", "least_change_taken_as_resolved": "4%"}, "mean coordination number": {"bar": "missed, with an error in a change of 13% (15% among films), against a bar of 10% and 69% for predicting no change", "least_change_taken_as_resolved": "17%"}}}, "atoms_in_the_cell": {"Al": 5, "O": 67, "P": 3, "Si": 26}, "density_g_per_cm3": 2.216, "youngs_modulus_gpa": 71.112, "mean_coordination": 4.0, "mean_bond_length_angstrom": 1.629, "formation_energy_ev_per_atom": -2.938, "static_dielectric_constant": 3.912, "refractive_index": 1.465, "tauc_gap_ev": 7.446, "bulk_modulus_gpa": 40.641, "shear_modulus_gpa": 29.425, "electronic_dielectric_constant": 2.123, "hse06_gap_between_levels_at_gamma_ev": 5.498, "failures": [], "structure_from_the_learned_potential": {"cubic_cell_side_angstrom": 11.507, "positions_angstrom": {"Al": [[7.267, 9.205, 5.652], [10.421, 4.756, 4.628], [2.58, 4.051, 1.053], [2.077, 8.742, 2.963], [4.179, 7.678, 0.763]], "O": [[11.285, 4.244, 3.187], [6.58, 5.255, 4.235], [8.227, 3.066, 11.338], [5.043, 8.526, 9.869], [1.136, 2.374, 8.979], [3.619, 1.97, 9.928], [9.897, 7.453, 10.702], [2.541, 5.175, 2.344], [10.828, 10.71, 4.228], [7.612, 6.953, 2.656], [7.528, 1.525, 9.225], [10.413, 2.6, 1.385], [10.65, 0.651, 9.794], [3.274, 2.167, 7.345], [6.304, 10.525, 10.852], [3.452, 7.615, 2.401], [9.173, 9.905, 10.055], [10.75, 3.212, 10.431], [4.727, 3.689, 5.588], [1.481, 10.393, 10.891], [3.89, 4.583, 7.947], [3.619, 7.149, 7.884], [7.231, 7.522, 5.034], [5.981, 0.399, 7.288], [4.323, 9.402, 0.555], [10.514, 1.004, 6.044], [9.02, 5.835, 4.356], [1.917, 4.712, 11.044], [1.446, 6.496, 9.283], [9.78, 3.464, 5.52], [8.072, 1.874, 6.693], [5.581, 5.971, 6.56], [1.77, 7.218, 4.056], [3.074, 0.987, 3.474], [4.056, 11.274, 5.712], [8.987, 9.456, 5.875], [5.954, 1.766, 11.321], [2.057, 9.024, 8.803], [5.869, 2.906, 7.798], [10.207, 2.616, 8.01], [1.32, 7.565, 6.771], [8.513, 0.563, 11.423], [5.639, 6.893, 0.259], [9.847, 5.046, 0.428], [4.061, 5.923, 4.407], [2.647, 9.934, 3.979], [6.584, 10.673, 4.882], [1.033, 9.066, 1.655], [0.001, 1.645, 3.645], [2.134, 0.115, 8.568], [1.615, 2.662, 1.836], [3.932, 10.657, 9.956], [5.668, 6.084, 9.204], [2.925, 7.02, 11.213], [7.515, 7.749, 9.949], [4.107, 3.489, 0.565], [1.457, 0.301, 5.387], [0.091, 5.692, 5.473], [10.673, 10.67, 0.514], [10.121, 7.187, 1.812], [0.549, 6.611, 0.16], [11.139, 8.271, 4.859], [1.281, 0.117, 1.702], [9.095, 9.04, 3.321], [3.587, 1.027, 0.861], [5.881, 9.333, 6.78], [8.245, 8.722, 0.789]], "P": [[1.737, 6.195, 10.781], [5.016, 9.852, 10.734], [7.646, 6.403, 4.12]], "Si": [[5.568, 10.81, 6.146], [2.984, 6.31, 3.319], [11.502, 2.811, 2.557], [2.563, 1.671, 8.722], [9.63, 2.269, 6.543], [6.021, 7.258, 10.243], [8.777, 8.036, 2.135], [2.373, 10.396, 9.564], [6.883, 1.632, 7.749], [2.847, 11.364, 4.666], [10.443, 6.525, 0.381], [2.114, 7.572, 8.163], [9.758, 3.456, 0.153], [4.376, 2.071, 11.373], [8.673, 8.532, 10.727], [7.492, 1.682, 10.829], [2.466, 1.138, 1.998], [0.639, 7.152, 5.372], [11.068, 2.149, 9.27], [4.711, 5.978, 7.927], [11.459, 0.548, 4.843], [4.44, 3.265, 7.163], [9.747, 11.236, 10.8], [0.727, 10.396, 0.808], [9.985, 9.4, 4.644], [5.246, 5.173, 5.205]]}}, "structure_relaxed_by_dft": {"cubic_cell_side_angstrom": 11.501, "positions_angstrom": {"Al": [[7.257, 9.189, 5.664], [10.399, 4.759, 4.62], [2.573, 4.048, 1.05], [2.064, 8.726, 2.966], [4.175, 7.675, 0.769]], "O": [[11.272, 4.245, 3.187], [6.575, 5.265, 4.212], [8.224, 3.068, 11.325], [5.042, 8.513, 9.87], [1.137, 2.373, 8.965], [3.617, 1.972, 9.913], [9.902, 7.461, 10.697], [2.525, 5.17, 2.342], [10.814, 10.708, 4.239], [7.616, 6.953, 2.643], [7.53, 1.508, 9.226], [10.408, 2.597, 1.378], [10.64, 0.668, 9.794], [3.276, 2.161, 7.327], [6.304, 10.512, 10.831], [3.442, 7.609, 2.401], [9.171, 9.909, 10.032], [10.748, 3.23, 10.423], [4.743, 3.678, 5.578], [1.49, 10.385, 10.888], [3.895, 4.576, 7.932], [3.625, 7.14, 7.882], [7.22, 7.525, 5.013], [5.967, 0.394, 7.299], [4.329, 9.397, 0.554], [10.517, 1.022, 6.046], [9.008, 5.843, 4.355], [1.918, 4.708, 11.036], [1.454, 6.491, 9.283], [9.748, 3.472, 5.512], [8.066, 1.852, 6.694], [5.589, 5.966, 6.55], [1.762, 7.208, 4.062], [3.07, 0.986, 3.467], [4.057, 11.258, 5.703], [8.978, 9.436, 5.892], [5.947, 1.759, 11.309], [2.061, 9.014, 8.8], [5.871, 2.902, 7.801], [10.192, 2.634, 8.005], [1.32, 7.556, 6.769], [8.507, 0.562, 11.43], [5.633, 6.88, 0.27], [9.842, 5.052, 0.442], [4.05, 5.913, 4.41], [2.638, 9.93, 3.963], [6.596, 10.664, 4.9], [1.024, 9.05, 1.654], [0.009, 1.64, 3.639], [2.14, 0.113, 8.56], [1.609, 2.66, 1.834], [3.937, 10.643, 9.951], [5.671, 6.072, 9.2], [2.923, 7.014, 11.213], [7.511, 7.745, 9.948], [4.103, 3.489, 0.567], [1.458, 0.298, 5.386], [0.074, 5.687, 5.476], [10.665, 10.657, 0.505], [10.127, 7.202, 1.816], [0.553, 6.603, 0.157], [11.134, 8.271, 4.849], [1.273, 0.116, 1.699], [9.08, 9.045, 3.329], [3.578, 1.027, 0.851], [5.875, 9.32, 6.792], [8.251, 8.733, 0.785]], "P": [[1.74, 6.19, 10.778], [5.017, 9.842, 10.726], [7.642, 6.41, 4.105]], "Si": [[5.566, 10.799, 6.154], [2.975, 6.304, 3.32], [11.492, 2.809, 2.557], [2.564, 1.672, 8.707], [9.616, 2.277, 6.538], [6.021, 7.241, 10.247], [8.778, 8.047, 2.134], [2.375, 10.388, 9.557], [6.88, 1.623, 7.753], [2.847, 11.355, 4.661], [10.443, 6.53, 0.386], [2.118, 7.562, 8.157], [9.754, 3.464, 0.153], [4.372, 2.074, 11.36], [8.673, 8.536, 10.714], [7.486, 1.678, 10.83], [2.458, 1.138, 1.991], [0.629, 7.146, 5.372], [11.06, 2.165, 9.261], [4.718, 5.971, 7.919], [11.454, 0.552, 4.843], [4.445, 3.257, 7.151], [9.739, 11.236, 10.792], [0.725, 10.383, 0.807], [9.972, 9.397, 4.654], [5.25, 5.169, 5.193]]}}, "run_times": ["melt and quench on the learned potential PET-MAD-S 1.6 (with VASP's single points, to correct its pressure), 6 runs (101 to 102 atoms): 5,398 to 9,985 s each on 4 vCPUs (AMD EPYC).", "r²SCAN+rVV10 relaxation in VASP, 6 runs (101 to 102 atoms): 239 to 852 s each on 16 vCPUs (AMD EPYC, Intel Xeon).", "r²SCAN response to a field in VASP, 4 runs (101 to 102 atoms): 1,468 to 3,142 s each on 16 vCPUs (AMD EPYC).", "r²SCAN response to a field in VASP (again, by damped steps, as the Born charges had missed their sum rule), 2 runs (101 to 102 atoms): 2,243 to 3,324 s each on 16 vCPUs (AMD EPYC).", "r²SCAN+rVV10 force constants in VASP, 4 runs (101 to 102 atoms): 513 to 1,004 s each on 16 vCPUs (AMD EPYC).", "r²SCAN+rVV10 elastic constants in VASP, 6 runs (101 to 102 atoms): 736 to 1,193 s each on 16 vCPUs (AMD EPYC, Intel Xeon).", "HSE06 levels in VASP, 4 runs (101 to 102 atoms): 145 to 291 s each on 16 vCPUs (AMD EPYC).", "r²SCAN optical spectrum in VASP, 4 runs (101 to 102 atoms): 427 to 1,644 s each on 16 vCPUs (AMD EPYC, Intel Xeon)."]}